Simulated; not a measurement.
{"formula": "ZrSn(PO4)2", "space_group": "C2/m", "property": "relaxed structure and formation energy", "method": {"name": "r²SCAN", "program": "dft", "known_error": "On oxides and halides in our tests, it missed measured formation enthalpies by 0.07 eV per atom and volumes by 1% on average. Its competing phases and elements may have used any of our builds. Put on one zero, their energies agreed within 0.13 meV per atom in nine of ten, but about one magnetic run in fifty ended in another state."}, "notes": ["A learned potential took the relaxation's first steps, and DFT finished it. No distortion of lower symmetry was looked for, except any that an order of spins or orbitals brings, so the crystal may be unstable against one.", "The values with spin–orbit coupling rest on a further run, with no atom moved. All the others leave it out.", "The hull is built from a list of measured and predicted phases of these elements, in the same method. Most of those were relaxed by a learned potential and then loosely by DFT, which in a few left the potential's cell as it was.", "In our tests the cohesive energies of 22 transition metals missed by 0.4 eV per atom on average, and a compound carries its elements' errors in proportion.", "A label such as O1 counts that element's sites, in the structure's order.", "Through its 6 O, Zr shares edges with 2 Sn, and corners with 6 P. Through its 6 O, Sn shares edges with 2 Zr, and corners with 6 P. Through its 4 O, P shares corners with 3 Zr and 3 Sn.", "Our list of phases has no other structure of this formula, so none was compared.", "The gap in r²SCAN is typically 20 to 30% too narrow, by our tests."], "values": {"formation_energy_eV_per_atom": -2.571, "energy_above_hull_meV_per_atom": 59, "cohesive_energy_eV_per_atom": 5.77, "band_gap_eV": 3.99, "gap_is_direct": false, "least_direct_gap_eV": 4.2, "density_g_per_cm3": 3.95, "volume_Å3_per_atom": 14.02, "magnetic_order": "none", "formation_energy_with_spin_orbit_eV_per_atom": -2.567, "band_gap_with_spin_orbit_eV": 3.98, "least_direct_gap_with_spin_orbit_eV": 4.16, "dimensions_of_bonding": 3, "is_polar": false, "nearest_neighbours_Å": {"P–O": 1.5, "Zr–O": 2.03, "Sn–O": 2.46}, "neighbours": {"Zr": "6 O (2 at 2.03 and 4 at 2.11 Å) [ZrO₆ octahedron, angles 85 to 95°]", "Sn": "6 O (2 at 2.46 and 4 at 2.65 Å)", "P": "4 O (1 at 1.50, 1 at 1.54 and 2 at 1.56 Å)", "O1": "1 P at 1.54 Å and 1 Zr at 2.03 Å (P–O–Zr 148°)", "O2": "1 P at 1.50 Å and 1 Sn at 2.46 Å (P–O–Sn 129°)", "O3": "1 P at 1.56 Å, 1 Zr at 2.11 Å (P–O–Zr 136°) and 1 Sn at 2.65 Å"}, "shortest_distances_of_other_pairs_Å": {"Zr–Sn": 3.75}, "lowest_mixture_of_other_formulas": [{"formula": "Sn3(PO4)2", "space_group": "P2_1/c", "share_of_atoms": 0.361, "formation_energy_eV_per_atom": -1.993, "structure_is_from": "the Materials Project"}, {"formula": "Zr2O(PO4)2", "space_group": "Cmce", "share_of_atoms": 0.361, "formation_energy_eV_per_atom": -3.089, "structure_is_from": "the Materials Project"}, {"formula": "ZrP2O7", "space_group": "P2_1/c", "share_of_atoms": 0.278, "formation_energy_eV_per_atom": -2.859, "structure_is_by_analogy": true}], "energy_above_that_mixture_meV_per_atom": 59}, "structure": {"cell": {"a": 8.357, "b": 5.371, "c": 7.499, "beta": 89.8}, "sites": [["Zr", "2a", 0, 0, 0], ["Sn", "2c", 0, 0, 0.5], ["P", "4i", 0.356, 0, 0.77], ["O", "4i", 0.2334, 0, 0.923], ["O", "4i", 0.2837, 0, 0.5866], ["O", "8j", 0.0373, 0.2647, 0.2038]], "relaxed_in": "r²SCAN", "before_relaxation": {"source": "a calculated one from the Alexandria database", "space_group": "C2/m", "cell": {"a": 8.515, "b": 5.423, "c": 7.586, "beta": 90.46}, "sites": [["Zr", "2a", 0, 0, 0], ["Sn", "2c", 0, 0, 0.5], ["P", "4i", 0.3516, 0, 0.7696], ["O", "4i", 0.2299, 0, 0.92], ["O", "4i", 0.2797, 0, 0.586], ["O", "8j", 0.0424, 0.2652, 0.2034]]}}, "notes_on_the_results": {"notes": ["The formation energy is relative to ω-Zr (lower in r²SCAN than its usual form), grey Sn, black P (measured enthalpies usually start from red P or else from white P, which lies higher) and O₂ molecules.", "No moments survive from a start with parallel spins.", "The band gap is indirect, from the zone-boundary point k = (0.5, 0.5, 0.5) to the zone-boundary point k = (1, 0, 0.5). The least direct gap lies at the zone-boundary point k = (0, 0, 0.5). Here k is in the reciprocal axes of the conventional cell."]}, "run_times": {"relaxation_and_ground_state": ["The learned potential PET-MAD, first guess at the structure, which DFT may not use (12 atoms): 11 s on 4 vCPUs (Intel Xeon).", "r²SCAN single point, 3 runs (12 atoms): from 8 s (48 k-points) to 17 s (240 k-points) on 4 vCPUs (AMD EPYC), summing to 36 s.", "r²SCAN relaxation (12 atoms, 48 k-points, 6 steps): 14 s on 4 vCPUs (AMD EPYC).", "r²SCAN single point with band energies (12 atoms, 48 k-points, bands at 130 k-points): 9 s on 16 vCPUs (AMD EPYC).", "r²SCAN single point with band energies (12 atoms, 48 k-points, bands at 52 k-points): 10 s on 4 vCPUs (AMD EPYC).", "r²SCAN+SOC single point with band energies (12 atoms, 48 k-points, bands at 12 k-points): 6 s on 16 vCPUs (AMD EPYC).", "Together these used 8.7 vCPU-minutes."]}}